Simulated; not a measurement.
{"formula": "BiRuSe", "space_group": "P2_1/c", "property": "band gap under pressure", "method": {"name": "r²SCAN, from cells of slightly less and more volume with the shape and atoms relaxed, at 0 K", "program": "dft", "known_error": "In our tests of r²SCAN on nine mostly stiff crystals without moments, the gap's dE/d ln V was on average 1.0 eV from the measured one and its dE/dP 7 meV per GPa, though a soft crystal's error per GPa can be many times that."}, "notes": ["The slopes leave out spin–orbit coupling, which can change them.", "The remaining notes are on the crystal's structure and ground state.", "Without spin–orbit coupling, the gap in r²SCAN of a compound of Pb, Bi or Po can be far wider than the real one, as it is in PbTe and Bi₂Te₃."], "structure": {"cell": {"a": 6.55, "b": 6.444, "c": 6.568, "beta": 113.34}, "sites": [["Bi", "4e", 0.145, 0.1375, 0.3749], ["Ru", "4e", 0.2966, 0.5123, 0.3024], ["Se", "4e", 0.3524, 0.6356, 0.6761]], "relaxed_in": "r²SCAN", "starting_structure": "a calculated one, made by putting other elements into a structure from the Materials Project or the Crystallography Open Database and relaxing it with the learned potential PET-OMat"}, "values": {"gap_slope_with_pressure_meV_per_GPa": 10.7, "gap_slope_with_log_volume_eV": -1.26, "least_direct_gap_slope_with_log_volume_eV": -1.58, "hydrostatic_bulk_modulus_GPa": 117}, "ground_state": {"method": "r²SCAN", "program": "dft", "energy_above_hull_meV_per_atom": 0, "band_gap_eV": 0.5, "band_gap_with_spin_orbit_eV": 0.45, "magnetic_order": "none"}, "notes_on_the_results": {"notes": ["With 2% less and more volume (steps of 0.02 in ln V), and the shape and atoms relaxed, the pressure changes by +2.47 and −2.23 GPa, which is a bulk modulus of 117 GPa. Each 1% of volume changes a by 0.34%, b by 0.30% and c by 0.33%, and the angles too.", "The r²SCAN gap changes by +26 meV when squeezed and by −24 meV when stretched, so dE/d ln V is −1.26 eV and dE/dP is 10.7 meV per GPa.", "The least direct gap changes by +33 meV when squeezed and by −31 meV when stretched, so its dE/d ln V is −1.58 eV and its dE/dP is 13.4 meV per GPa."]}, "run_times": {"this_property": ["r²SCAN relaxation in a fixed cell, 7 runs (12 atoms, 150 k-points): from 12 s (1 step) to 29 s (5 steps) on 16 vCPUs (AMD EPYC), summing to 2.3 min.", "r²SCAN single point with band energies, 3 runs (12 atoms, 96 k-points, bands at 63 k-points): 11 to 12 s each on 16 vCPUs (AMD EPYC), summing to 34 s.", "Together these used 46 vCPU-minutes."]}}